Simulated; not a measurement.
{"formula": "AlV2O4", "space_group": "I4_1/amd", "property": "core-level binding energy in X-ray photoemission", "of": {"line": "V 2p3/2"}, "method": {"name": "r²SCAN+U (U = 1 eV on V) without the valence electrons' spin–orbit coupling, with a core electron lifted to the Fermi level on one atom in a supercell of 56 atoms, and the valence electrons relaxed (ΔSCF)", "program": "dft", "known_error": "We have set no line with a U against a measurement. Without one, r²SCAN's own energies in crystals with a gap were usually too high, by up to 1.3 eV for a 1s line and 3.8 for others."}, "notes": ["The spins were started in the crystal's antiferromagnetic order. The calculated moment on V, if it is real, would split the line into a multiplet. The hole's spin is lined up with it in the cheaper way, and only that one energy is given. Whether the hole leaves its atom in the same spin state isn't checked.", "The energies are the calculation's own, with no measured line to set their scale. In the supercell, the DFT code's search for a lower state of the electrons was off. Satellites, vibrations and surfaces are left out.", "The remaining notes are on the crystal's structure and ground state.", "r²SCAN+U can choose the wrong magnetic order, or give one to a crystal that really has none."], "caution": "Some of these results are doubtful; see the notes after them.", "structure": {"origin_choice": 2, "cell": {"a": 5.807, "c": 8.381}, "sites": [["Al", "4a", 0, 0.75, 0.125], ["V", "8d", 0, 0, 0.5], ["O", "16h", 0, -0.0014, 0.2494]], "relaxed_in": "r²SCAN+U (U = 1 eV on V)", "starting_structure": "a calculated one from the Materials Project"}, "values": {"binding_energy_from_the_fermi_level_eV": 514.66, "counted_from": "the Fermi level"}, "ground_state": {"method": "r²SCAN+U", "program": "dft", "energy_above_hull_meV_per_atom": 0, "magnetic_order": "antiferromagnetic"}, "notes_on_the_results": {"notes": ["A magnetic oxide or halide that has no gap here may be a false metal, whose orbitals can rearrange throughout the supercell once the hole lowers the symmetry, and so make the hole too cheap. A cell of 14 atoms gives the same cost within 0.1 eV, which shows no sign of such a rearrangement. It doesn't tell whether the real crystal has a gap.", "The remaining notes are on the crystal's structure and ground state.", "The crystal comes out as a metal with its U, which suits insulators: a U favours moments, and an order of charges or orbitals that would open a gap can be missed."]}, "run_times": {"this_property": ["r²SCAN+U single point, 2 runs (14 atoms, spin-polarised): 27 s (200 k-points) and 29 s (6×6×6 k-mesh) on 4 vCPUs (Intel Xeon).", "r²SCAN+U ΔSCF core-level binding energy from a ground state and a core-hole run, 2 runs (spin-polarised): 19 s (14 atoms, 200 k-points) and 4.2 min (56 atoms, 54 k-points) on 16 vCPUs.", "r²SCAN single point (14 atoms, 6×6×6 k-mesh, spin-polarised): 57 s on 4 vCPUs (Intel Xeon).", "r²SCAN ΔSCF core-level binding energy from a ground state and a core-hole run (56 atoms, 54 k-points, spin-polarised): 92 s on 16 vCPUs (AMD EPYC).", "Together these used 1.7 vCPU-hours."]}}